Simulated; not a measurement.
{"formula": "Au8Ga2Si", "space_group": "C2/m", "property": "Mössbauer parameters", "of": {"nucleus": "197Au"}, "method": {"name": "r²SCAN", "program": "dft", "known_error": "Those of linear gold(I) were 11 to 38% too small, and those of square-planar gold(III) up to 1.9 mm/s off, most of all where the measured one is near zero."}, "notes": ["Spin–orbit coupling is left out, which can move the gradients at and beside Au. In our tests it moved some heavy elements' by next to nothing, and Bi's in Bi₂Se₃ by over half.", "The line was fitted to shifts from −1.47 to +2.45 mm/s, so one outside that range may be further off."], "caution": "Some of these results are doubtful; see the notes after them.", "structure": {"cell": {"a": 16.565, "b": 3.583, "c": 6.825, "beta": 101.91}, "sites": [["Au", "4i", 0.0914, 0, 0.5616], ["Au", "4i", 0.1512, 0, 0.9771], ["Au", "4i", 0.2797, 0, 0.3124], ["Au", "4i", 0.4926, 0, 0.7411], ["Ga", "4i", 0.3358, 0, 0.7194], ["Si", "2a", 0, 0, 0]], "relaxed_in": "r²SCAN", "starting_structure": "a calculated one from the Alexandria database"}, "values": {"sites": {"Au1": {"isomer_shift_mm_per_s": null, "quadrupole_splitting_mm_per_s": -1.3, "Vzz_1e21_V_per_m2": -11.9, "asymmetry": 0.47, "Vzz_axis": "at 42° to its shortest bond (to Au)"}, "Au2": {"isomer_shift_mm_per_s": null, "quadrupole_splitting_mm_per_s": -2.33, "Vzz_1e21_V_per_m2": -21.4, "asymmetry": 0.39, "Vzz_axis": "towards a neighbouring Au"}, "Au3": {"isomer_shift_mm_per_s": null, "quadrupole_splitting_mm_per_s": -1.9, "Vzz_1e21_V_per_m2": -17.3, "asymmetry": 0.47, "Vzz_axis": "at 51° to its shortest bond (to Ga)"}, "Au4": {"isomer_shift_mm_per_s": null, "quadrupole_splitting_mm_per_s": -0.52, "Vzz_1e21_V_per_m2": -4.62, "asymmetry": 0.59, "Vzz_axis": "at 48° to its shortest bond (to Si)"}}}, "ground_state": {"method": "r²SCAN", "program": "dft", "energy_above_hull_meV_per_atom": 61, "magnetic_order": "none"}, "notes_on_the_results": {"notes": ["The parameters are for atoms at rest. Velocities are for the γ ray of 77.3 keV. The splitting has the sign of eQVzz, for the ground level's tabulated quadrupole moment Q of +547 mb (Stone, IAEA, INDC(NDS)-0833, 2021). A site's number counts its element's sites in the structure's order.", "At Au1 the isomer shift comes out as +0.55 mm/s.", "At Au2 the isomer shift comes out as +2.47 mm/s.", "At Au3 the isomer shift comes out as +2.06 mm/s.", "At Au4 the isomer shift comes out as +3.13 mm/s.", "At Au4, a coarser mesh of k-points changes the quadrupole splitting by 0.04 mm/s.", "By Löwdin's projections in the DFT code, Au1's d orbitals hold 9.73 electrons, and dxy + dx²−y² − (dxz + dyz)/2 − dz² is +0.01, with z along the axis of Vzz; Au2's d orbitals hold 9.66 electrons, and dxy + dx²−y² − (dxz + dyz)/2 − dz² is +0.02, with z along the axis of Vzz; Au3's d orbitals hold 9.66 electrons, and dxy + dx²−y² − (dxz + dyz)/2 − dz² is +0.04, with z along the axis of Vzz. These counts move charge from anions to cations, so they compare only between sites with like neighbours, and to about 0.03 electron. A positive imbalance makes Vzz more positive, but uneven p orbitals, which aren't counted, often outweigh it.", "The isomer shift is against a source in Pt, from the density at the nucleus by a straight line that is fitted to the measured shifts of 12 sites. It misses those by nearly a fifth of their range, so the shift isn't given as a value.", "The remaining notes are on the crystal's structure and ground state.", "Started from a learned potential's guess instead, DFT relaxes the crystal into another form, with space group C2/m and 17.99 Å³ per atom, which is 22 meV per atom lower, and which the energy above the hull doesn't count."]}, "run_times": {"this_property": ["r²SCAN single point with electric field gradients (11 atoms, 1,080 k-points): 20 s on 16 vCPUs (Intel Xeon).", "r²SCAN single point with electric field gradients on a coarser k-mesh as a check (11 atoms, 450 k-points): 40 s on 4 vCPUs (Intel Xeon).", "r²SCAN single point (11 atoms, 450 k-points): 27 s on 16 vCPUs (Intel Xeon).", "Together these used 15 vCPU-minutes."]}}